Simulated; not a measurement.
{"formula": "CsAgBr2", "space_group": "Cmcm", "property": "orbital make-up of the electronic states", "method": {"name": "r²SCAN+rVV10, with Löwdin's projections of the states", "program": "our DFT code", "known_error": "In our tests on 61 crystals, our DFT code and VASP agreed within 0.05 eV on a centre and 1 point on a share nine times in ten, but another choice of orbitals often changes a share by 10 to 60% of itself, and typically moves a centre by 0.1 eV, or by 0.3 for an early metal's d and 0.7 for a metal's p."}, "notes": ["Our DFT code projects the states on free atoms' orbitals, made orthogonal by Löwdin's method, and our own script averages over energy, so counts and shares are approximate.", "A shell's centre is the mean energy of the middle 80% of its filled states, over all its element's atoms, and its marks are the means around their 10% and 90% points. Its count includes its share of the bonds, so a formally empty shell has one too.", "Energies are from the valence-band top, and states are counted down to −12 eV, or −17 for Cs 5p and Br 4p. A shell may have gaps between its marks, so its centre is a mean and needn't be a level. Weight in a distant band can pull a mark far out, and the centre too.", "The shares of the highest filled and the lowest empty state are means over any states that are degenerate with them. Those within 0.3 eV can differ, since a flatter band nearby can outweigh that state.", "The empty d shell of Cs isn't projected on, so the other atoms' shares take in part of that weight.", "These states are calculated without spin–orbit coupling, which would split Br 4p and Cs 5p.", "The remaining notes are on the crystal's structure and ground state.", "r²SCAN+rVV10 puts Cu's and Ag's filled d levels too high, so such a compound's gap is typically 1 to 2 eV too narrow, and can close."], "caution": "Some of these results are doubtful; see the notes after them.", "values": {"filled_shells": {"Cs 5p": {"electrons_per_atom": 6.0, "centre_eV": -7.82, "lower_mark_eV": -8.0, "upper_mark_eV": -7.7}, "Ag 4d": {"electrons_per_atom": 9.9, "centre_eV": -2.39, "lower_mark_eV": -3.7, "upper_mark_eV": -0.9}, "Br 4p": {"electrons_per_atom": 5.7, "centre_eV": -2.31, "lower_mark_eV": -3.9, "upper_mark_eV": -0.8}}, "shares_within_0.3_eV_of_the_valence_band_top_percent": {"Br 4p": 61, "Ag 4d": 38, "the rest": 1}, "shares_within_0.3_eV_of_the_conduction_band_bottom_percent": {"Br 4p": 9, "Ag 4d": 1, "the rest": 90}, "shares_of_the_highest_filled_state_percent": {"Br 4p": 62, "Ag 4d": 37, "the rest": 1}, "shares_of_the_lowest_empty_state_percent": {"Br 4p": 6, "Ag 4d": 1, "the rest": 93}}, "structure": {"cell": {"a": 4.55, "b": 19.897, "c": 5.836}, "sites": [["Cs", "4c", 0, 0.0842, 0.25], ["Ag", "4c", 0, 0.2999, 0.25], ["Br", "4c", 0, 0.4324, 0.25], ["Br", "4c", 0, 0.7239, 0.25]], "relaxed_in": "r²SCAN+rVV10", "starting_structure": "a measured one from the Crystallography Open Database"}, "ground_state": {"method": "r²SCAN+rVV10", "program": "our DFT code", "energy_above_hull_meV_per_atom": 0, "magnetic_order": "none"}, "notes_on_the_results": {"notes": ["The highest energy at which Cs 5p holds most of the states is −7.56 eV, and the next band begins 3.20 eV above that.", "The rest of the states lies in shells that aren't named, such as most elements' outer s, or in no orbital, as between the atoms. At the conduction-band bottom it is so large that the named shells are a poor description. Most metals' empty p shells aren't projected on, so their neighbours' counts and shares take in part of that weight."]}, "run_times": {"this_property": ["Our DFT code, r²SCAN+rVV10 single point with density of states (8 atoms, 180 k-points, 1,690-point k-mesh for the density of states): 24 s on 16 vCPUs (AMD EPYC)."]}}